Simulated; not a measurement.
{"formula": "Ti2N", "space_group": "I4_1/amd", "property": "shifts of the vibrations at Γ with pressure", "method": {"name": "harmonic modes at Γ, from force constants by perturbation theory in r²SCAN, in cells with 2% less and more volume, with the shape and atoms relaxed", "program": "The DFT code, with our own scripts for the modes and their slopes", "known_error": "In our only test on a metal, Sb, the slope was nearly twice the measured one, while in 14 insulators without moments, half of 62 measured slopes, all under 10 cm⁻¹ per GPa, were met within 0.4."}, "notes": ["A Grüneisen parameter is −d ln ν/d ln V, and a slope is that times the frequency over the bulk modulus, both at zero pressure and 0 K.", "In our tests on 20 non-magnetic metals in r²SCAN, 1.5 times the k-points along each axis changed the highest line's Grüneisen parameter by 3% or less in 18, and by 10 and 14% in the other two.", "In our tests, two codes' Grüneisen parameters differed by up to 0.15 for lines above 170 cm⁻¹, and mostly by up to 0.4 for those from 90 to 150, and none under 90 was compared.", "The k-points can move a metal's low modes far: in our tests a denser mesh raised one by half in one metal, and made a large imaginary one real in another.", "The remaining notes are on the crystal's structure and ground state.", "A real form can lie above another if it is made at high pressure or temperature. DFT can also misrank two forms, as r²SCAN puts rutile above anatase, and hcp Co above bcc."], "caution": "Some of these results are doubtful; see the notes after them.", "values": {"highest_mode_slope_cm-1_per_GPa": 3.8, "highest_mode_gruneisen_parameter": 1.13, "least_gruneisen_parameter_of_modes_from_50_cm-1": 0.47, "modes": [{"frequency_cm-1": 216, "symmetry": "Eg", "allowed_in": "Raman", "gruneisen_parameter": 1.11, "slope_cm-1_per_GPa": 1.3, "kinetic_energy_and_motion": "Ti 100%"}, {"frequency_cm-1": 248, "symmetry": "Eu", "allowed_in": "infrared", "gruneisen_parameter": 0.91, "slope_cm-1_per_GPa": 1.2, "kinetic_energy_and_motion": "Ti 89%"}, {"frequency_cm-1": 295, "symmetry": "A1g", "allowed_in": "Raman", "gruneisen_parameter": 0.93, "slope_cm-1_per_GPa": 1.4, "kinetic_energy_and_motion": "Ti 100%"}, {"frequency_cm-1": 296, "symmetry": "B1g", "allowed_in": "Raman", "gruneisen_parameter": 0.99, "slope_cm-1_per_GPa": 1.6, "kinetic_energy_and_motion": "Ti 91%"}, {"frequency_cm-1": 314, "symmetry": "Eg", "allowed_in": "Raman", "gruneisen_parameter": 0.47, "slope_cm-1_per_GPa": 0.8, "kinetic_energy_and_motion": "Ti 80%, N 20%"}, {"frequency_cm-1": 324, "symmetry": "B2u", "allowed_in": "neither Raman nor infrared", "gruneisen_parameter": 1.13, "slope_cm-1_per_GPa": 1.9, "kinetic_energy_and_motion": "Ti 100%"}, {"frequency_cm-1": 605, "symmetry": "A2u", "allowed_in": "infrared", "gruneisen_parameter": 1.15, "slope_cm-1_per_GPa": 3.6, "kinetic_energy_and_motion": "N 87%; stretches Ti–N"}, {"frequency_cm-1": 606, "symmetry": "Eg", "allowed_in": "Raman", "gruneisen_parameter": 1.65, "slope_cm-1_per_GPa": 5.2, "kinetic_energy_and_motion": "N 80%, Ti 20%; stretches Ti–N"}, {"frequency_cm-1": 619, "symmetry": "Eu", "allowed_in": "infrared", "gruneisen_parameter": 1.6, "slope_cm-1_per_GPa": 5.2, "kinetic_energy_and_motion": "N 76%, Ti 24%; stretches Ti–N"}, {"frequency_cm-1": 633, "symmetry": "B1g", "allowed_in": "Raman", "gruneisen_parameter": 1.13, "slope_cm-1_per_GPa": 3.8, "kinetic_energy_and_motion": "N 91%; stretches Ti–N"}], "bulk_modulus_GPa": 191, "percent_change_of_axes_for_1_percent_of_volume": {"a": 0.29, "c": 0.43}}, "structure": {"origin_choice": 2, "cell": {"a": 4.128, "c": 8.856}, "sites": [["Ti", "8e", 0, 0.25, 0.1061], ["N", "4a", 0, 0.75, 0.125]], "relaxed_in": "r²SCAN", "starting_structure": "a measured one from the Crystallography Open Database"}, "ground_state": {"method": "r²SCAN", "program": "dft", "energy_above_hull_meV_per_atom": 16, "magnetic_order": "none"}, "notes_on_the_results": {"notes": ["If it's really a metal, free electrons largely hide the infrared lines.", "A separate calculation of its harmonic spectrum, by frozen waves, found no imaginary mode at its own wavevectors.", "The remaining notes are on the crystal's structure and ground state.", "The crystal lies 16 meV per atom above another structure of this formula, a measured one (COD 1100031) in space group P4_2/mnm."]}, "run_times": {"this_property": ["r²SCAN relaxation in a fixed cell, 5 runs (6 atoms, 1,152 k-points): from 5 s to 7 s (both of those: 3 steps) on 16 vCPUs (AMD EPYC), summing to 30 s.", "r²SCAN DFPT Γ-point phonons with their ground state, 3 runs (6 atoms, 1,152 k-points): 2.5 to 2.7 min each on 16 vCPUs (AMD EPYC), summing to 7.7 min.", "Together these used 2.2 vCPU-hours."]}}